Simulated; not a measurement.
{"formula": "In4Ga5Bi", "space_group": "Pmmn", "property": "relaxed structure and formation energy", "method": {"name": "r²SCAN", "program": "dft", "known_error": "On alloys and other crystals with few anions or none in our tests, it missed measured formation enthalpies by 0.05 eV per atom and volumes by 1.5% on average. Its competing phases and elements may have used any of our builds. Put on one zero, their energies agreed within 0.13 meV per atom in nine of ten, but about one magnetic run in fifty ended in another state."}, "notes": ["The hull is built from a list of measured and predicted phases of these elements, in the same method. Most of those were relaxed by a learned potential and then loosely by DFT, which in a few left the potential's cell as it was.", "Without spin–orbit coupling, which lowers free atoms of Tl, Pb, Bi and Po, the cohesive energy is too high.", "The states at the Fermi level are averaged over about 0.1 eV.", "A label such as In1 counts that element's sites, in the structure's order.", "The formation energy is relative to tetragonal In, α-Ga and rhombohedral Bi.", "Our list of phases has no other structure of this formula, so none was compared."], "caution": "Some of these results are doubtful; see the notes after them.", "values": {"formation_energy_eV_per_atom": 0.08, "energy_above_hull_meV_per_atom": 103, "cohesive_energy_eV_per_atom": 2.53, "band_gap_eV": 0.0, "states_at_fermi_level_per_eV_per_atom": 0.36, "unenhanced_sommerfeld_coefficient_mJ_per_K2_per_mol_of_atoms": 0.86, "density_g_per_cm3": 7.14, "volume_Å3_per_atom": 23.64, "magnetic_order": "none", "formation_energy_with_spin_orbit_eV_per_atom": 0.078, "band_gap_with_spin_orbit_eV": 0.0, "states_at_fermi_level_with_spin_orbit_per_eV_per_atom": 0.36, "dimensions_of_bonding": 3, "is_polar": false, "nearest_neighbours_Å": {"Ga–Ga": 2.65, "In–Ga": 2.8, "In–Bi": 3.06}, "neighbours": {"In1": "6 Ga (2 at 2.90, 2 at 3.00 and 2 at 3.11 Å), 2 Bi at 3.06 and 3.64 Å and 2 In at 3.53 Å", "In2": "4 Ga (1 at 2.80, 2 at 2.84 and 1 at 3.12 Å), 2 Bi at 3.08 and 3.50 Å and 2 In at 3.53 Å", "Ga1": "4 Ga at 2.77 Å and 4 In (2 at 2.80 and 2 at 3.12 Å)", "Ga2": "3 Ga (1 at 2.65, 1 at 2.76 and 1 at 2.77 Å) and 4 In at 2.84 to 3.11 Å", "Bi": "8 In (4 at 3.06 to 3.08 and 4 at 3.50 to 3.64 Å)"}, "shortest_distances_of_other_pairs_Å": {"Ga–Bi": 3.85}, "lowest_mixture_of_other_formulas": [{"formula": "Ga", "share_of_atoms": 0.5}, {"formula": "In", "space_group": "Cmce", "share_of_atoms": 0.3, "formation_energy_eV_per_atom": -0.019, "lies_below_the_elements_reference": true, "structure_is_by_analogy": true}, {"formula": "InBi", "space_group": "F-43m", "share_of_atoms": 0.2, "formation_energy_eV_per_atom": -0.087, "structure_is_from": "the Materials Project"}], "energy_above_that_mixture_meV_per_atom": 103}, "structure": {"origin_choice": 2, "cell": {"a": 8.702, "b": 12.185, "c": 4.46}, "sites": [["In", "4e", 0.25, 0.5466, 0.1437], ["In", "4f", 0.0269, 0.25, 0.022], ["Ga", "2a", 0.25, 0.25, 0.4751], ["Ga", "8g", 0.0914, 0.0644, 0.6594], ["Bi", "2b", 0.25, 0.75, 0.5468]], "relaxed_in": "r²SCAN", "before_relaxation": {"source": "a calculated one from the Alexandria database", "space_group": "Pmmn", "origin_choice": 2, "cell": {"a": 10.365, "b": 10.428, "c": 4.587}, "sites": [["In", "4e", 0.25, 0.5339, 0.2405], ["In", "4f", 0.0579, 0.25, 0.2115], ["Ga", "2a", 0.25, 0.25, 0.7013], ["Ga", "8g", 0.0717, 0.0358, 0.743], ["Bi", "2b", 0.25, 0.75, 0.7346]]}}, "notes_on_the_results": {"notes": ["DFT reaches this structure both by itself and after a learned potential has taken the relaxation's first steps. No distortion of lower symmetry was looked for, except any that an order of spins or orbitals brings, so the crystal may be unstable against one.", "The values with spin–orbit coupling rest on a further run, with no atom moved. All the others leave it out. The coupling's change in the states at the Fermi level is only rough, above all near a band's edge, since its tetrahedra aren't corrected for the bands' curvature.", "The crystal's relaxation moved far from the starting structure.", "The InBi in the mixture lies 63 meV per atom below a measured form, which is in space group P4/nmm (COD 9008957).", "No moments survive from a start with parallel spins."]}, "run_times": {"relaxation_and_ground_state": ["The learned potential PET-MAD, first guess at the structure, which DFT may not use (20 atoms): 19 s on 4 vCPUs (AMD EPYC).", "r²SCAN single point, 3 runs (20 atoms): from 34 s (72 k-points, light settings) to 71 s (24 k-points, spin-polarised) on 4 vCPUs (Intel Xeon), summing to 2.7 min.", "r²SCAN single point, 2 runs (20 atoms): 11 s (72 k-points, spin-polarised, light settings) and 26 s (192 k-points) on 16 vCPUs (Intel Xeon).", "r²SCAN relaxation, 5 runs (20 atoms): from 35 s (32 k-points, 8 steps) to 80 s (192 k-points, 5 steps) on 16 vCPUs (Intel Xeon), summing to 4.7 min.", "r²SCAN single point with band energies (20 atoms, 120 k-points, bands at 117 k-points): 50 s on 16 vCPUs (Intel Xeon).", "r²SCAN single point with density of states (20 atoms, 48 k-points, 384-point k-mesh for the density of states): 20 s on 16 vCPUs (Intel Xeon).", "r²SCAN+SOC single point with density of states (20 atoms, 48 k-points, 384-point k-mesh for the density of states): 79 s on 16 vCPUs (Intel Xeon).", "Together these used 2.3 vCPU-hours."]}}